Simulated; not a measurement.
{"subject": "Diffusion of one Mo adatom on monolayer 1T-PtSe₂", "series": ["Adatoms on monolayer 1T-PtSe₂, in which the adatom changes", "Mo adatoms on free-standing monolayers, in which the monolayer changes"], "substrate": "The cell has Pt₁₆Se₃₂ and one adatom, in 14.74 × 14.74 Å at 60°, and is 18.2 Å high. The sheet is free-standing, with no atom held, and its unstrained r²SCAN+rVV10 lattice constant is 3.684 Å. The clean slab was relaxed in each semilocal method, also from one random shake, which found nothing lower by over 0.02 eV.", "method": {"r²SCAN+rVV10": "Plane-wave PAW in the DFT code, with a cutoff of 570 eV (the middle of a smooth one), 2 × 2 k-points centred on Γ, Gaussian smearing of 0.01 eV extrapolated to zero, and a dipole correction. Spin is collinear, with a free moment. Each site and saddle is converged to 0.03 eV/Å on DFT's own forces, and each saddle's DFT curvature along its path is negative or nearly zero, unless a doubt says otherwise. Forces had an SCF tolerance of 1e-6 eV an atom, which is looser than the default. Each energy had the default, and the program's search for lower electronic states.", "rev-vdW-DF2": "Converged in the same way at its own lattice constant (+0.9%), with a cutoff of 420 eV. Its points began at r²SCAN+rVV10's, and it had no search of its own for other sites or paths.", "PBEsol": "Converged in the same way at its own lattice constant (+0.4%), with a cutoff of 420 eV. Its points began at r²SCAN+rVV10's, and it had no search of its own for other sites or paths.", "HSE06+D3(BJ)": "Single points on r²SCAN+rVV10's structures, at 420 eV, with the search for lower electronic states. D3 has its published weights, under which its coefficients can jump along a path, so the barriers are HSE06's without it. Only each route's highest saddle was repeated.", "search": "The learned potential PET-MAD-S v1.6.0 and then PET-OMat-S v1.0.0, corrected to this case's 63 r²SCAN+rVV10 points, proposed the structures. From 8 unlike places it found 5 sites and traced 28 paths between sites. Exchange with the surface's atoms isn't covered. Every energy here is DFT's, but which sites a saddle joins, and the stability of each point in other directions, rest on that corrected potential.", "left_out": "The energies have no zero-point or thermal part, and no spin–orbit coupling. The cell is neutral, and the surface has no defects but those named."}, "known_errors": ["Against 87 measured barriers on flat faces, mostly of metals, r²SCAN+rVV10's median error is 26% (0.08 eV), more often too high than too low, which misses our mark of 20%. Between cases that share an adatom or a substrate and differ by over 0.1 eV, it has the right order in 169 of 186 pairs, with a mean error of 47% of the mean difference. The measurements have errors too, and those of different laboratories sometimes differ severalfold. Only 9 of them aren't on metals (Ge(001), Si(001), TiO2(110), graphene), and there the median error is 31% (0.09 eV), or 26% in PBEsol.", "Against 26 measured adsorption energies of metal atoms, nearly all on metals, r²SCAN+rVV10's median error is 26% (0.53 eV; always guessing the measured median gives 15%), and it binds too strongly in 21. That misses our mark of 10%.", "A harder search from other starts, begun on another potential, was made for 10 random cases of this sort. It changed 1 of 8 barriers by over 0.03 eV (+0.03 eV), and 1 more had a value in only one of the searches. Rearranged structures are only met by chance, and it met one over 0.1 eV below the usual search's lowest in none of those cases. In one its lowest site was 0.4 eV (15%) higher.", "In 5 random cases on sheets, a wider cell changed barriers by a mean of 0.01 eV (2% of their mean size) and at most 0.02 eV, and adsorption energies by a mean of 0.03 eV (1% of their mean size) and at most 0.08 eV. In 1 case the larger cell gave no barrier."], "meanings": "An adsorption energy is from the clean slab and the free atom, and is negative where the atom binds. A barrier for hopping is the highest saddle on the lowest route that was found from the adatom's lowest site to a copy of it, less that site's energy. A structure counts as rearranged, and not as a site, if an atom of the slab has left its place, or if the adatom lies over 2 Å below where it would touch the slab from above (by covalent radii).", "doubts": ["Some of these results are doubtful; see the notes after them."], "energies_eV": {"barrier for hopping, in the easiest direction": {"r²SCAN+rVV10": 0.631, "rev-vdW-DF2": 0.966, "PBEsol": 1.089, "HSE06": 0.517}, "adsorption energy": {"r²SCAN+rVV10": -2.534, "rev-vdW-DF2": -3.278, "PBEsol": -3.567, "HSE06+D3(BJ)": -2.587}, "adsorption energy in the rearranged structure": {"r²SCAN+rVV10": -4.427}}, "agreement_between_methods": ["The barrier for hopping spans 0.572 eV among these 4 methods, or 71% of their mean size.", "The adsorption energy spans 1.033 eV among these 4 methods, or 35% of their mean size.", "They agree on the sign of each energy that more than one of them gives."], "routes_in_r²SCAN+rVV10": {"barrier for hopping, in the easiest direction": "Routes of this height span the whole plane. On the corrected potential one of them has 3 moves, of 3.6, 0.2 and 3.5 Å, and advances by (-3.7, 0.0) Å."}, "sites_and_saddles_in_r²SCAN+rVV10": {"lowest site": {"nearest_neighbours_A": "1 Se at 2.46, 2 Se at 2.49, 1 Se at 2.50, 1 Pt at 2.72, 2 Pt at 2.73", "height_over_the_clean_slab's_outermost_atom_A": 0.17, "most_displaced_atom_of_the_slab": "Se, by 0.82 Å", "adatom's_Bader_charge_e": 1.15, "adatom's_Hirshfeld_moment_muB": 1.67, "cell's_moment_muB": 2.0, "highest_filled_and_lowest_empty_level_at_the_sampled_k_points_from_the_vacuum_eV": {"r²SCAN+rVV10": [-5.09, -4.69], "HSE06+D3(BJ)": [-5.28, -4.5]}, "atoms_around_the_adatom_A": "Mo 0.00 0.00 0.00; Se 0.00 2.46 -0.13; Se 1.82 -1.66 0.37; Se -1.82 -1.66 0.38; Se 0.00 -0.05 -2.49; Pt 0.00 -2.45 -1.18; Pt -1.83 1.31 -1.53; Pt 1.84 1.31 -1.53"}, "saddle of the hop": {"energy_over_the_lowest_site_eV": 0.631, "nearest_neighbours_A": "1 Se at 2.41, 1 Se at 2.56, 1 Pt at 2.62", "height_over_the_clean_slab's_outermost_atom_A": 0.99, "most_displaced_atom_of_the_slab": "Se, by 1.03 Å, with its neighbours 1 Mo at 2.41, 1 Pt at 2.51, 1 Pt at 2.57 Å", "adatom's_Bader_charge_e": 0.86, "adatom's_Hirshfeld_moment_muB": 3.37, "cell's_moment_muB": 4.0, "highest_filled_and_lowest_empty_level_at_the_sampled_k_points_from_the_vacuum_eV": {"r²SCAN+rVV10": [-5.07, -4.37], "HSE06+D3(BJ)": [-5.23, -4.16]}, "adatom's_rough_share_of_the_motion_along_the_path": 0.89, "atoms_around_the_adatom_A": "Mo 0.00 0.00 0.00; Se -2.36 0.22 -0.43; Se 2.33 -0.15 -1.03; Pt 0.44 -1.23 -2.27; Se 0.30 2.97 -0.86; Pt -1.65 2.01 -2.14; Se 0.38 -3.34 -0.97; Se 0.19 0.90 -3.48; Pt 2.14 1.99 -2.31"}, "other site 1": {"energy_over_the_lowest_site_eV": 0.153, "nearest_neighbours_A": "1 Se at 2.44, 1 Se at 2.49, 1 Se at 2.50, 1 Se at 2.52, 1 Pt at 2.60, 1 Pt at 2.68, 1 Pt at 2.84", "height_over_the_clean_slab's_outermost_atom_A": 0.15, "most_displaced_atom_of_the_slab": "Se, by 0.87 Å", "adatom's_Bader_charge_e": 1.17, "adatom's_Hirshfeld_moment_muB": 1.57, "cell's_moment_muB": 2.0, "highest_filled_and_lowest_empty_level_at_the_sampled_k_points_from_the_vacuum_eV": {"r²SCAN+rVV10": [-4.97, -4.8]}, "atoms_around_the_adatom_A": "Mo 0.00 0.00 0.00; Se -1.83 -1.58 0.29; Se 2.42 -0.50 0.35; Se 0.15 0.13 -2.49; Se 0.18 2.52 0.02; Pt -0.07 -2.19 -1.41; Pt -1.68 1.47 -1.48; Pt 2.09 1.41 -1.31"}, "rearranged structure": {"energy_over_the_lowest_site_eV": -1.893, "nearest_neighbours_A": "1 Se at 2.22, 3 Pt at 2.43", "height_over_the_clean_slab's_outermost_atom_A": -0.32, "most_displaced_atom_of_the_slab": "Se, by 1.90 Å, with its neighbours 1 Mo at 2.22 Å", "adatom's_Bader_charge_e": 1.29, "adatom's_Hirshfeld_moment_muB": 0.0, "highest_filled_and_lowest_empty_level_at_the_sampled_k_points_from_the_vacuum_eV": {"r²SCAN+rVV10": [-5.84, -4.44]}, "atoms_around_the_adatom_A": "Mo 0.00 0.00 0.00; Se 0.00 0.00 2.22; Pt -1.91 -1.10 -1.02; Pt 1.91 -1.10 -1.02; Pt 0.00 2.21 -1.02; Se 0.00 -2.12 -2.31; Se -1.84 1.06 -2.31; Se 1.84 1.06 -2.31; Se 1.88 -3.21 0.30; Se -1.88 -3.21 0.30; Se 3.72 -0.02 0.30; Se -1.84 3.23 0.30; Se 1.84 3.23 0.30; Se -3.72 -0.02 0.30"}}, "clean_surface": {"band_edges_on_a_Γ_centred_3x3_mesh_from_the_vacuum_eV": {"r²SCAN+rVV10": [-5.95, -4.36], "HSE06+D3(BJ)": [-6.08, -4.12]}, "the_same_at_the_k_points_of_the_adatom's_runs,_which_can_miss_the_edges": {"r²SCAN+rVV10": [-5.95, -4.35], "HSE06+D3(BJ)": [-6.08, -4.12]}}, "free_atom": {"moment_muB": {"r²SCAN+rVV10": 6.0, "rev-vdW-DF2": 6.0, "PBEsol": 6.0, "HSE06+D3(BJ)": 6.0}}, "notes_on_the_results": {"doubts": ["The search met a structure in which the atom has gone beneath the surface, or displaced or reacted with its atoms, and which is 1.89 eV lower in r²SCAN+rVV10. So any barriers are those of a metastable adatom, and the barrier to that structure, which wasn't calculated, may be lower.", "In r²SCAN+rVV10 a path between sites that is lower than the hop leads down into a rearranged structure, on the corrected potential. It wasn't counted as a hop, so the atom may well sink or react before it hops, and no rates are given.", "In r²SCAN+rVV10, rev-vdW-DF2, PBEsol and HSE06+D3(BJ) the spin differs between a site and its saddle. The barrier assumes that it changes freely, and a crossing of the two states elsewhere on the path could lie higher."]}, "run_times": ["r²SCAN+rVV10 scan of a sheet's lattice constant in the DFT code (3 atoms): 21 s on 8 vCPUs (AMD EPYC).", "r²SCAN+rVV10 relaxation of a clean slab (48 atoms): 189 s on 16 vCPUs (AMD EPYC).", "search for sites and paths on the learned potential PET-MAD-S v1.6.0 (49 atoms): 217 s on 8 vCPUs (Intel Xeon).", "r²SCAN+rVV10 single points that steer the search in the DFT code, 14 runs (49 atoms): 172 to 1,156 s each on 16 vCPUs (AMD EPYC, AMD EPYC 9755, Intel Xeon, Intel Xeon 6975P-C).", "search for sites and paths on the learned potential PET-OMat-S v1.0.0, corrected to the DFT points so far (49 atoms): 3,176 s on 8 vCPUs (AMD EPYC).", "search for sites and paths on the learned potential PET-OMat-S v1.0.0, corrected to the DFT points so far, 3 runs (49 atoms): 4,290 to 6,154 s each on 16 vCPUs (AMD EPYC).", "r²SCAN+rVV10 points that settle a minimum, and its search for lower states, in the DFT code, 3 runs (49 atoms): 809 to 1,266 s each on 16 vCPUs (AMD EPYC, Intel Xeon).", "r²SCAN+rVV10 points that settle a saddle, and its search for lower states, in the DFT code, 4 runs (49 atoms): 413 to 1,498 s each on 16 vCPUs (AMD EPYC, Intel Xeon).", "r²SCAN+rVV10 single point of a clean slab, with the search for lower states, in the DFT code (48 atoms): 529 s on 16 vCPUs (Intel Xeon).", "r²SCAN+rVV10 states of a free atom in the DFT code (1 atoms): 34 s on 8 vCPUs (AMD EPYC).", "r²SCAN+rVV10 single point of a clean slab, for its band edges, in the DFT code (48 atoms): 19 s on 32 vCPUs (Intel Xeon).", "r²SCAN+rVV10 single points for the adatom's vibrations in the DFT code, 2 runs (49 atoms): 507 to 645 s each on 16 vCPUs (AMD EPYC, AMD EPYC 9755).", "rev-vdW-DF2 scan of a sheet's lattice constant in the DFT code (3 atoms): 20 s on 8 vCPUs (AMD EPYC).", "rev-vdW-DF2 relaxation of a clean slab, 2 runs (48 atoms): 35 to 145 s each on 16 vCPUs (Intel Xeon, Intel Xeon Platinum 8488C).", "rev-vdW-DF2 single point of a clean slab, with the search for lower states, in the DFT code (48 atoms): 95 s on 16 vCPUs (Intel Xeon).", "rev-vdW-DF2 states of a free atom in the DFT code (1 atoms): 18 s on 8 vCPUs (AMD EPYC).", "rev-vdW-DF2 points that settle a minimum, and its search for lower states, in the DFT code, 2 runs (49 atoms): 193 to 442 s each on 16 vCPUs (AMD EPYC).", "rev-vdW-DF2 points that settle a saddle, and its search for lower states, in the DFT code (49 atoms): 235 s on 16 vCPUs (AMD EPYC).", "PBEsol scan of a sheet's lattice constant in the DFT code (3 atoms): 13 s on 8 vCPUs (AMD EPYC).", "PBEsol relaxation of a clean slab, 2 runs (48 atoms): 21 to 378 s each on 16 vCPUs (AMD EPYC, Intel Xeon).", "PBEsol single point of a clean slab, with the search for lower states, in the DFT code (48 atoms): 104 s on 16 vCPUs (Intel Xeon).", "PBEsol states of a free atom in the DFT code (1 atoms): 10 s on 8 vCPUs (AMD EPYC).", "PBEsol points that settle a minimum, and its search for lower states, in the DFT code, 2 runs (49 atoms): 148 to 186 s each on 16 vCPUs (AMD EPYC).", "PBEsol points that settle a saddle, and its search for lower states, in the DFT code (49 atoms): 484 s on 16 vCPUs (Intel Xeon).", "HSE06+D3(BJ) single point of a clean slab, with the search for lower states, in the DFT code (48 atoms): 36 s on one H100.", "HSE06+D3(BJ) states of a free atom in the DFT code (1 atoms): 21 s on 8 vCPUs (AMD EPYC).", "HSE06+D3(BJ) single point of a clean slab, for its band edges, in the DFT code (48 atoms): 9 s on one H100.", "HSE06+D3(BJ) single points, with the search for lower states, in the DFT code (49 atoms): 79 s on one H100."]}